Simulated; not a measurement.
{"series": "Core levels after a step on several surfaces: first Si(nPr)Cl₃ binds at X–H and loses Cl as HCl; and in this step H₂O replaces the grafted group's Cl with OH, releasing HCl", "what_changes": "the surface", "about": "These values are gathered from the members' own records, and the series may have further members that aren't given here. A pair of members is compared in the methods that have both. The methods disagree on it if two put it in opposite orders, each by more than any stated margin, and it's otherwise too close to tell if one is within that margin. Signs are counted likewise. A percentage is null where the mean size is within the margin. Agreement between methods doesn't show that they're right.", "quantities": [{"quantity": "Si 2p3/2 binding energy from the clean face's vacuum level, in eV", "methods_and_checks": ["Plane-wave PAW DFT in VASP 6.6.1, as the difference of total energies with and without a core hole, corrected on a surface for the hole's periodic images. Each functional takes the same structure, which r²SCAN+rVV10 in our DFT code relaxed, mostly from a learned potential's proposal. Each element's binding energies are tied to one measured line, so the functionals' agreement on their size shows little, and it's their changes between members that test them. The runs have a frozen core, and on our test molecules r²SCAN's 2p shifts of Al, Si, P and S were on average 6 to 7% larger than all-electron PySCF's, by up to 0.6 eV, and some metals' were off by as large a share or more. A small shift whose initial- and final-state parts nearly cancel can be off by a larger one. A member with unlike atoms of an element gives the sort that its note names. Unless the quantity names an element, that atom can be of another element from one member to the next, as the one that binds comes first. Outside metals each face has its own zero, its vacuum level, so a change of binding energy between faces includes that of their potentials, and spectra wouldn't show it as it stands. Members can differ in their site and coverage, and their own records have the known errors."], "members": [{"member": "amorphous SiO₂ with 4.1 OH per nm²", "note": "2p3/2 of Si in C3H8ClOSi, bonded to O, C and Cl, and to O of the surface; its sort is unchecked against measurements", "r²SCAN": 108.08, "HSE06": 108.14, "PBEsol": 107.89}, {"member": "α-cristobalite SiO₂(101) with 4.9 single silanols per nm²", "note": "2p3/2 of Si in C3H8ClOSi, bonded to O, C and Cl, and to O of the surface; its sort is unchecked against measurements", "r²SCAN": 107.99, "HSE06": 108.05, "PBEsol": 107.82}], "agreement": {"margin": 0.1, "all methods": {"on_each_member's_sign": {"agree": 2, "disagree": 0}, "on_each_pair's_order": {"agree": 0, "disagree": 0, "too_close_to_tell": 1}}, "HSE06 against r²SCAN": {"on_each_member's_sign": {"agree": 2, "disagree": 0}, "on_each_pair's_order": {"agree": 0, "disagree": 0, "too_close_to_tell": 1}, "mean_difference": 0.06, "mean_absolute_difference_as_percent_of_the_mean_size": 0.1, "mean_absolute_difference_in_changes_between_members_as_percent_of_their_mean_size": null}, "PBEsol against r²SCAN": {"on_each_member's_sign": {"agree": 2, "disagree": 0}, "on_each_pair's_order": {"agree": 0, "disagree": 0, "too_close_to_tell": 1}, "mean_difference": -0.18, "mean_absolute_difference_as_percent_of_the_mean_size": 0.2, "mean_absolute_difference_in_changes_between_members_as_percent_of_their_mean_size": null}}}, {"quantity": "Cl 2p3/2 binding energy from the clean face's vacuum level, in eV", "methods_and_checks": ["Plane-wave PAW DFT in VASP 6.6.1, as the difference of total energies with and without a core hole, corrected on a surface for the hole's periodic images. Each functional takes the same structure, which r²SCAN+rVV10 in our DFT code relaxed, mostly from a learned potential's proposal. Each element's binding energies are tied to one measured line, so the functionals' agreement on their size shows little, and it's their changes between members that test them. The runs have a frozen core, and on our test molecules r²SCAN's 2p shifts of Al, Si, P and S were on average 6 to 7% larger than all-electron PySCF's, by up to 0.6 eV, and some metals' were off by as large a share or more. A small shift whose initial- and final-state parts nearly cancel can be off by a larger one. A member with unlike atoms of an element gives the sort that its note names. Unless the quantity names an element, that atom can be of another element from one member to the next, as the one that binds comes first. Outside metals each face has its own zero, its vacuum level, so a change of binding energy between faces includes that of their potentials, and spectra wouldn't show it as it stands. Members can differ in their site and coverage, and their own records have the known errors."], "members": [{"member": "amorphous SiO₂ with 4.1 OH per nm²", "note": "2p3/2 of Cl in C3H8ClOSi, bonded to Si; its sort is unchecked against measurements", "r²SCAN": 205.58, "HSE06": 205.57, "PBEsol": 205.52}, {"member": "α-cristobalite SiO₂(101) with 4.9 single silanols per nm²", "note": "2p3/2 of Cl in C3H8ClOSi, bonded to Si; its sort is unchecked against measurements", "r²SCAN": 205.43, "HSE06": 205.43, "PBEsol": 205.39}], "agreement": {"margin": 0.1, "all methods": {"on_each_member's_sign": {"agree": 2, "disagree": 0}, "on_each_pair's_order": {"agree": 1, "disagree": 0}}, "HSE06 against r²SCAN": {"on_each_member's_sign": {"agree": 2, "disagree": 0}, "on_each_pair's_order": {"agree": 1, "disagree": 0}, "mean_difference": -0.005, "mean_absolute_difference_as_percent_of_the_mean_size": 0.0, "mean_absolute_difference_in_changes_between_members_as_percent_of_their_mean_size": 6.7}, "PBEsol against r²SCAN": {"on_each_member's_sign": {"agree": 2, "disagree": 0}, "on_each_pair's_order": {"agree": 1, "disagree": 0}, "mean_difference": -0.05, "mean_absolute_difference_as_percent_of_the_mean_size": 0.0, "mean_absolute_difference_in_changes_between_members_as_percent_of_their_mean_size": 13.3}}}, {"quantity": "O 1s binding energy from the clean face's vacuum level, in eV", "methods_and_checks": ["Plane-wave PAW DFT in VASP 6.6.1, as the difference of total energies with and without a core hole, corrected on a surface for the hole's periodic images. Each functional takes the same structure, which r²SCAN+rVV10 in our DFT code relaxed, mostly from a learned potential's proposal. Each element's binding energies are tied to one measured line, so the functionals' agreement on their size shows little, and it's their changes between members that test them. The runs have a frozen core, and on our test molecules r²SCAN's 2p shifts of Al, Si, P and S were on average 6 to 7% larger than all-electron PySCF's, by up to 0.6 eV, and some metals' were off by as large a share or more. A small shift whose initial- and final-state parts nearly cancel can be off by a larger one. A member with unlike atoms of an element gives the sort that its note names. Unless the quantity names an element, that atom can be of another element from one member to the next, as the one that binds comes first. Outside metals each face has its own zero, its vacuum level, so a change of binding energy between faces includes that of their potentials, and spectra wouldn't show it as it stands. Members can differ in their site and coverage, and their own records have the known errors."], "members": [{"member": "amorphous SiO₂ with 4.1 OH per nm²", "note": "1s of O in C3H8ClOSi, bonded to H and Si; its sort is unchecked against measurements", "r²SCAN": 538.2, "HSE06": 538.18, "PBEsol": 538.13}, {"member": "α-cristobalite SiO₂(101) with 4.9 single silanols per nm²", "note": "1s of O in C3H8ClOSi, bonded to H and Si; its sort is unchecked against measurements", "r²SCAN": 538.26, "HSE06": 538.25, "PBEsol": 538.23}], "agreement": {"margin": 0.1, "all methods": {"on_each_member's_sign": {"agree": 2, "disagree": 0}, "on_each_pair's_order": {"agree": 0, "disagree": 0, "too_close_to_tell": 1}}, "HSE06 against r²SCAN": {"on_each_member's_sign": {"agree": 2, "disagree": 0}, "on_each_pair's_order": {"agree": 0, "disagree": 0, "too_close_to_tell": 1}, "mean_difference": -0.015, "mean_absolute_difference_as_percent_of_the_mean_size": 0.0, "mean_absolute_difference_in_changes_between_members_as_percent_of_their_mean_size": null}, "PBEsol against r²SCAN": {"on_each_member's_sign": {"agree": 2, "disagree": 0}, "on_each_pair's_order": {"agree": 0, "disagree": 0, "too_close_to_tell": 1}, "mean_difference": -0.05, "mean_absolute_difference_as_percent_of_the_mean_size": 0.0, "mean_absolute_difference_in_changes_between_members_as_percent_of_their_mean_size": null}}}, {"quantity": "C 1s binding energy from the clean face's vacuum level, in eV", "methods_and_checks": ["Plane-wave PAW DFT in VASP 6.6.1, as the difference of total energies with and without a core hole, corrected on a surface for the hole's periodic images. Each functional takes the same structure, which r²SCAN+rVV10 in our DFT code relaxed, mostly from a learned potential's proposal. Each element's binding energies are tied to one measured line, so the functionals' agreement on their size shows little, and it's their changes between members that test them. The runs have a frozen core, and on our test molecules r²SCAN's 2p shifts of Al, Si, P and S were on average 6 to 7% larger than all-electron PySCF's, by up to 0.6 eV, and some metals' were off by as large a share or more. A small shift whose initial- and final-state parts nearly cancel can be off by a larger one. A member with unlike atoms of an element gives the sort that its note names. Unless the quantity names an element, that atom can be of another element from one member to the next, as the one that binds comes first. Outside metals each face has its own zero, its vacuum level, so a change of binding energy between faces includes that of their potentials, and spectra wouldn't show it as it stands. Members can differ in their site and coverage, and their own records have the known errors."], "members": [{"member": "amorphous SiO₂ with 4.1 OH per nm²", "note": "1s of C in C3H8ClOSi, bonded to 2 H, C and Si; its sort is unchecked against measurements", "r²SCAN": 289.98, "HSE06": 290.05, "PBEsol": 290.05}, {"member": "α-cristobalite SiO₂(101) with 4.9 single silanols per nm²", "note": "1s of C in C3H8ClOSi, bonded to 2 H, C and Si; its sort is unchecked against measurements", "r²SCAN": 289.94, "HSE06": 290.0, "PBEsol": 290.01}], "agreement": {"margin": 0.1, "all methods": {"on_each_member's_sign": {"agree": 2, "disagree": 0}, "on_each_pair's_order": {"agree": 0, "disagree": 0, "too_close_to_tell": 1}}, "HSE06 against r²SCAN": {"on_each_member's_sign": {"agree": 2, "disagree": 0}, "on_each_pair's_order": {"agree": 0, "disagree": 0, "too_close_to_tell": 1}, "mean_difference": 0.065, "mean_absolute_difference_as_percent_of_the_mean_size": 0.0, "mean_absolute_difference_in_changes_between_members_as_percent_of_their_mean_size": null}, "PBEsol against r²SCAN": {"on_each_member's_sign": {"agree": 2, "disagree": 0}, "on_each_pair's_order": {"agree": 0, "disagree": 0, "too_close_to_tell": 1}, "mean_difference": 0.07, "mean_absolute_difference_as_percent_of_the_mean_size": 0.0, "mean_absolute_difference_in_changes_between_members_as_percent_of_their_mean_size": null}}}, {"quantity": "shift from the substrate's own line, of a surface atom that the species has changed, in eV", "methods_and_checks": ["Plane-wave PAW DFT in VASP 6.6.1, as the difference of total energies with and without a core hole, corrected on a surface for the hole's periodic images. Each functional takes the same structure, which r²SCAN+rVV10 in our DFT code relaxed, mostly from a learned potential's proposal. Each element's binding energies are tied to one measured line, so the functionals' agreement on their size shows little, and it's their changes between members that test them. The runs have a frozen core, and on our test molecules r²SCAN's 2p shifts of Al, Si, P and S were on average 6 to 7% larger than all-electron PySCF's, by up to 0.6 eV, and some metals' were off by as large a share or more. A small shift whose initial- and final-state parts nearly cancel can be off by a larger one. A member with unlike atoms of an element gives the sort that its note names. Unless the quantity names an element, that atom can be of another element from one member to the next, as the one that binds comes first. Outside metals each face has its own zero, its vacuum level, so a change of binding energy between faces includes that of their potentials, and spectra wouldn't show it as it stands. Members can differ in their site and coverage, and their own records have the known errors."], "members": [{"member": "amorphous SiO₂ with 4.1 OH per nm²", "note": "1s of surface O bonded to Si, and to Si of the species; its sort is unchecked against measurements", "r²SCAN": -0.13, "HSE06": -0.12, "PBEsol": -0.11}, {"member": "α-cristobalite SiO₂(101) with 4.9 single silanols per nm²", "note": "1s of surface O bonded to Si, and to Si of the species; its sort is unchecked against measurements", "r²SCAN": -0.14, "HSE06": -0.16, "PBEsol": -0.14}], "agreement": {"margin": 0.1, "all methods": {"on_each_member's_sign": {"agree": 2, "disagree": 0}, "on_each_pair's_order": {"agree": 0, "disagree": 0, "too_close_to_tell": 1}}, "HSE06 against r²SCAN": {"on_each_member's_sign": {"agree": 2, "disagree": 0}, "on_each_pair's_order": {"agree": 0, "disagree": 0, "too_close_to_tell": 1}, "mean_difference": -0.005, "mean_absolute_difference_as_percent_of_the_mean_size": 11.1, "mean_absolute_difference_in_changes_between_members_as_percent_of_their_mean_size": null}, "PBEsol against r²SCAN": {"on_each_member's_sign": {"agree": 2, "disagree": 0}, "on_each_pair's_order": {"agree": 0, "disagree": 0, "too_close_to_tell": 1}, "mean_difference": 0.01, "mean_absolute_difference_as_percent_of_the_mean_size": 7.4, "mean_absolute_difference_in_changes_between_members_as_percent_of_their_mean_size": null}}}]}